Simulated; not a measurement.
{"formula": "FePO4·H2O", "space_group": "C2/c", "property": "effective masses", "method": {"name": "r²SCAN+U without spin–orbit coupling or phonons, as the bare bands' conductivity masses, averaged over each edge's carriers at 300 K", "program": "The DFT code and BoltzTraP2 26.3.1"}, "notes": ["A carrier's mass is the harmonic mean over directions.", "The distance to the next band is the least at one k-point, among the states within 0.1 eV of the edge.", "The moments are held in their order, which a real crystal may have lost at 300 K. Another order, even of nearly the same energy, can halve or double a heavy mass.", "These masses can depend strongly on the U, and with the same U two codes differed by a quarter in one of our tests. Real carriers in such a crystal may hop as small polarons, which are left out.", "The remaining notes are on the crystal's structure and ground state.", "In our tests on oxides, the gap in r²SCAN with a U missed measured ones by 0.5 eV on average, and was about as often too wide as too narrow.", "r²SCAN+U can choose the wrong magnetic order, or give one to a crystal that really has none."], "caution": "Some of these results are doubtful; see the notes after them.", "values": {"electron_mass_mₑ": 38, "electron_masses_by_direction_mₑ": {"along b": 32, "at 19° from c": 40, "at 19° from the normal to the bc plane": 47}, "electron_density_of_states_mass_mₑ": 19, "effective_density_of_conduction_states_at_300_K_per_cm3": 2.1e+21, "distance_to_the_next_conduction_band_of_its_spin_eV": 0.0, "hole_mass_mₑ": 2.6, "hole_masses_by_direction_mₑ": {"at 19° from c": 1.7, "along b": 2.5, "at 19° from the normal to the bc plane": 5.8}, "hole_density_of_states_mass_mₑ": 2.6, "effective_density_of_valence_states_at_300_K_per_cm3": 1.1e+20, "distance_to_the_next_valence_band_of_its_spin_eV": 0.25}, "structure": {"cell": {"a": 6.66, "b": 7.822, "c": 7.408, "beta": 114.51}, "sites": [["Fe", "4c", 0.25, 0.25, 0], ["H", "8f", 0.0928, 0.0395, 0.7034], ["P", "4e", 0, 0.42, 0.25], ["O", "4e", 0, 0.8857, 0.25], ["O", "8f", 0.0281, 0.3091, 0.0924], ["O", "8f", 0.2075, 0.4657, 0.8458]], "relaxed_in": "r²SCAN+U (U = 2.5 eV on Fe)", "starting_structure": "a calculated one from the Materials Project"}, "ground_state": {"method": "r²SCAN+U", "program": "dft", "energy_above_hull_meV_per_atom": 0, "magnetic_order": "antiferromagnetic"}, "notes_on_the_results": {"notes": ["The magnetic cell is twice as large as the crystal's primitive cell. That folds the bands, so the next band can be the same one, brought from another wavevector."], "on_the_method": {"known_error": "We have no test on magnets or on bands as narrow as its electrons', whose masses depend strongly on the functional and the U, and whose real carriers often hop as small polarons."}}, "run_times": {"this_property": ["r²SCAN+U single point with band energies, 5 runs (36 atoms, 120 k-points, spin-polarised): from 31 s (bands at 55 k-points) to 72 s (bands at 320 k-points) on 16 vCPUs (AMD EPYC), summing to 4.8 min.", "BoltzTraP2, band interpolation and Boltzmann transport (36 atoms, 20 bands, 513 irreducible k-points): 8 s on 4 vCPUs (Intel Xeon).", "Together these used 77 vCPU-minutes."]}}